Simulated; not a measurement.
{"title": "HF breaking its H–F bond, on bare CoSi₂(111), ending in a Si–Co–Si trilayer", "sort": "an etchant's dissociation", "process": "chemical etching, by neutral molecules or atoms in a vacuum, with no ions, light or solvent", "equation": "the surface + HF(g) → F (on 1 Si) + H (on 1 Co and 1 Si)", "notation": "A star marks an atom that is bound to the rest of the solid, a dot a dangling bond, and (g) one molecule or atom in the gas.", "surface": "bare CoSi₂(111), ending in a Si–Co–Si trilayer.", "molecules": ["HF, hydrogen fluoride"], "series": [{"series": "A molecule breaks one of its bonds on a bare surface (the surface: bare CoSi₂(111), ending in a Si–Co–Si trilayer)", "what_changes": "the etchant", "here": "HF"}, {"series": "A molecule breaks one of its bonds on a bare surface (the etchant: HF)", "what_changes": "the surface and its site", "here": "bare CoSi₂(111), ending in a Si–Co–Si trilayer"}], "method": {"slab": "The slab was cut from the bulk crystal, with 3 Si–Co–Si trilayers. The lowest is held at the bulk's places. For this record DFT relaxed all but the 27 held atoms of the slab's 81 (Co₂₇Si₅₄), in a periodic cell of 11.26 by 11.26 Å at 120° (1.10 nm²) that is 22.5 Å high.", "dft": "Plane-wave PAW DFT, with a cutoff of 570 eV (around which the plane waves fade out), a 3×3 mesh of k-points shifted from Γ by 0.5 and 0.5 of a step, Gaussian smearing of 0.2 eV and a dipole correction. Each gas is one molecule in a box, at the same cutoff. Structures were converged on r²SCAN+rVV10's own forces, to 0.03 eV/Å unless a doubt says otherwise, by our optimiser, in which a learned potential only chooses the next point. Each energy is then a single point with a search for lower electronic states, magnetic ones included. The values in rev-vdW-DF2 and RPBE are such single points on r²SCAN+rVV10's structures, and not those methods' own minima or saddles. RPBE has no dispersion term, so can put a state that dispersion binds, as it does a large adsorbed molecule, far too high.", "search": "Paths were searched with the potential PET-MAD (PET-MAD-S 1.6, learned from r²SCAN without spin), with D3(BJ) added. From 4 choices of reacting atoms it relaxed 95 poses with the bonds half made, tried to climb from 7 of them to saddles, and drove the bonds from 10 other starts, and found 17 paths, repeats included. The choices were of these sorts: with F drawn to Co and H to Si; with F drawn to Si and H to Co; with F drawn to Si and H to Si; with F drawn to Co and H to Co. 6 of the lowest paths were then tried in DFT. The record gives one that runs downhill from the gas if there is one, and otherwise the lowest, preferring those without side reactions. Each saddle has a negative curvature in DFT, and was followed down on both sides. A lower path, or another reaction altogether, may exist. Any barrier between the gas and the path's start wasn't searched for in DFT. Beside those counts, a second search from 26 new starts, with another learned potential, offered DFT two further paths. The path that is given came from it. The lowest product was sought from poses of the whole gas, and then by 390 relaxations in another learned potential, with the fragments set down at random sites or as in like cases' products. DFT relaxed 5 of the forms that those searches gave. The times that are listed leave out those searches' runs on the potentials.", "zero_point_terms": "They are harmonic, from the vibrations of 11 atoms at and around the reacting bonds, with all the others held.", "warnings": "The optimiser's points go through the program's interface for dynamics, which can warn of a trajectory's energy whenever the search jumps to an unrelated structure. A real change of electronic state at a given structure shows against its single point, and is then listed as a doubt."}, "known_errors": ["This sort of step hasn't been checked against measurements. Where 17 saddles from the same search were set against experiments, mostly for small molecules on silicon and metals, r²SCAN+rVV10's energy from the gas was off by 0.38 eV on average (70% of their mean size), and too low in 16. In a related check of 14 measured bonds of H, O, Cl and I atoms to metals, r²SCAN+rVV10 overbound by a mean 12% (28% in the four with a halogen), where RPBE erred by 5%.", "In a random 44 steps with a whole barrier, a harder search from another seed moved that by a mean 0.04 eV (3%), and lowered no highest saddle by over 0.05 eV, but in two it found only a barrier 0.3 or 0.5 eV (5 or 48%) higher. Of eight with a partial or stray path, it lowered one by 1.05 eV (75% of those barriers' mean). Of 11 with no barrier, it gave a saddle in one. ", "Energies are electronic ones, extrapolated to no smearing, with no zero-point, thermal or entropy terms and no spin–orbit coupling. They hold for this slab and coverage, and the slab's size wasn't varied for this case."], "reacting_bonds": {"mechanism_searched": "One H–F bond parts. The halves were drawn towards open atoms of the surface, but are free to end anywhere, or to part further.", "site_and_mechanism": "with F drawn to Co and H to Si", "bonds_to_break": ["F82–H83"], "pairs_that_the_search_drew_together": ["Co64–F82", "Si73–H83"]}, "outcome": "One saddle was found on the path.", "values": [{"quantity": "barrier", "definition": "The energy of the saddle less that of the path's start.", "eV": {"r²SCAN+rVV10": 0.24, "rev-vdW-DF2": 0.34, "RPBE": 0.54}, "agreement": "The slab's 2 methods with dispersion span 0.10 eV, or 42% of r²SCAN+rVV10's value.", "zero_point_term_to_add_eV": {"r²SCAN+rVV10": -0.1}}, {"quantity": "saddle's energy from the gas", "definition": "The energy of the saddle less that of the reactants apart. It's negative where the saddle lies below the gas's level.", "eV": {"r²SCAN+rVV10": 0.01, "rev-vdW-DF2": 0.12, "RPBE": 0.45}, "agreement": "The slab's 2 methods with dispersion agree on the sign, and span 0.11 eV.", "zero_point_term_to_add_eV": {"r²SCAN+rVV10": -0.07}}, {"quantity": "reverse barrier", "definition": "The energy of the saddle less that of the path's end.", "eV": {"r²SCAN+rVV10": 1.91, "rev-vdW-DF2": 1.68, "RPBE": 1.64}, "agreement": "The slab's 2 methods with dispersion span 0.23 eV, or 12% of r²SCAN+rVV10's value.", "zero_point_term_to_add_eV": {"r²SCAN+rVV10": -0.08}}, {"quantity": "adsorption energy", "definition": "The energy of the path's start less that of the reactants apart. It's negative where the gas binds, before it reacts. Only places near the reacting sites were searched.", "eV": {"r²SCAN+rVV10": -0.23, "rev-vdW-DF2": -0.22, "RPBE": -0.09}, "agreement": "The slab's 2 methods with dispersion agree on the sign, and span 0.01 eV, or 4% of r²SCAN+rVV10's value. RPBE, without dispersion, has the same sign as r²SCAN+rVV10.", "zero_point_term_to_add_eV": {"r²SCAN+rVV10": 0.03}}, {"quantity": "reaction energy", "definition": "The energy of the path's end less that of the reactants apart. It's negative where the step releases energy. The product is the minimum in which this path ends, and may not be the lowest.", "eV": {"r²SCAN+rVV10": -1.9, "rev-vdW-DF2": -1.56, "RPBE": -1.19}, "agreement": "The slab's 2 methods with dispersion agree on the sign, and span 0.34 eV, or 18% of r²SCAN+rVV10's value. RPBE, without dispersion, has the same sign as r²SCAN+rVV10.", "zero_point_term_to_add_eV": {"r²SCAN+rVV10": 0.01}}], "rate_constants": {"about": "log₁₀ of rates in s⁻¹ over one saddle at one site, by harmonic transition-state theory. Each takes its method's energies, and r²SCAN+rVV10's quantum vibrations of the atoms that the zero-point terms cover, with those under 50 cm⁻¹ raised to that. The spread is that of the methods with dispersion. It isn't the whole error, since tunnelling, other paths, anharmonic motion and the other atoms' entropy are left out. None is given where a barrier is too low for the theory, or from a molecule that the method binds by under 3kT. They haven't been checked against measurements, and aren't rates of growth or etching.", "tables": [{"of": "From the gas over the saddle. It's for a free site and an ideal gas at 1 Torr, and holds while adsorbed molecules mostly desorb again. None is given where they would mostly fill the site.", "rates": [{"celsius": 25, "log10_per_second": {"r²SCAN+rVV10": 4.2, "rev-vdW-DF2": 2.4, "RPBE": -3.2}, "spread_in_decades": 1.8}, {"celsius": 250, "log10_per_second": {"r²SCAN+rVV10": 3.6, "rev-vdW-DF2": 2.6, "RPBE": -0.5}, "spread_in_decades": 1.0}, {"celsius": 600, "log10_per_second": {"r²SCAN+rVV10": 3.5, "rev-vdW-DF2": 2.9, "RPBE": 1.0}, "spread_in_decades": 0.6}]}, {"of": "From the path's start over the saddle. The molecule can desorb instead, so this doesn't rank gases by how readily they react.", "rates": [{"celsius": 25, "log10_per_second": {"r²SCAN+rVV10": 9.3, "rev-vdW-DF2": 7.7, "RPBE": null}, "spread_in_decades": 1.6}, {"celsius": 250, "log10_per_second": {"r²SCAN+rVV10": 10.2, "rev-vdW-DF2": 9.3, "RPBE": null}, "spread_in_decades": 0.9}]}, {"of": "Backwards from the path's end over the saddle.", "rates": [{"celsius": 25, "log10_per_second": {"r²SCAN+rVV10": -18.1, "rev-vdW-DF2": -14.1, "RPBE": -13.4}, "spread_in_decades": 4.0}, {"celsius": 250, "log10_per_second": {"r²SCAN+rVV10": -4.5, "rev-vdW-DF2": -2.2, "RPBE": -1.8}, "spread_in_decades": 2.3}, {"celsius": 600, "log10_per_second": {"r²SCAN+rVV10": 2.8, "rev-vdW-DF2": 4.2, "RPBE": 4.4}, "spread_in_decades": 1.4}]}]}, "notes": ["A separate search over sites and conformers found no product of this equation alone that lies more than 0.05 eV below this path's."], "states": {"about": "All of these are r²SCAN+rVV10's, unless a key names another method. An atom's number is its place in the cell, and a bonded neighbour is any atom within about 1.3 times the sum of the covalent radii, which at a saddle can be a mere contact. Energies count from the surface before the step, with any arriving gas far away. An imaginary wavenumber is from DFT's curvature along a direction that the optimiser's model gave, so its size is a lower limit. Stiff vibrations are the harmonic ones above 1300 cm⁻¹, of the atoms around the reacting bonds alone. Bader's charges are left out where their basins were doubtful, and on a slab with covalent bonds between like atoms, where their signs can mislead. Löwdin's are on another scale, and are too positive by the electrons that their orbitals miss, as their mean shows. Where a molecule has no bound empty level, its LUMO is a state of its box. A d band's centre is taken from 10 eV below the Fermi level to 5 eV above. The dipole is the whole cell's, and is positive where its positive end is on top.", "in_order": [{"state": "the surface before the step", "is": "a minimum", "bonded_neighbours_Å": {"Co64": "Si75 2.26, Si81 2.27, Si73 2.27, Si48 2.30, Si61 2.30, Si63 2.31, Si55 2.31", "Si73": "Co65 2.26, Co68 2.26, Co64 2.27, Si56 2.60, Si61 2.60, Si55 2.61"}, "loewdin_charges_e": {"Co64": 0.38, "Si73": -0.08, "mean of all atoms": 0.12}, "work_function_eV": 5.33, "d_band_centres_from_the_fermi_level_eV": {"Co64": -1.5}, "dipole_e_Å": -0.06}, {"state": "the arriving gas", "is": "a molecule of HF", "lengths_Å": {"F82–H83": 0.92}, "stiff_vibrations_per_cm": [4095], "bonded_neighbours_Å": {"F82": "H83 0.92", "H83": "F82 0.92"}, "loewdin_charges_e": {"F82": -0.46, "H83": 0.53, "mean of all atoms": 0.04}, "homo_lumo_gap_eV": {"r²SCAN+rVV10": 9.73}}, {"state": "the path's start", "is": "a minimum", "energy_eV": -0.23, "lengths_Å": {"F82–H83": 0.94, "Co64–F82": 3.5, "Si73–H83": 2.93}, "stiff_vibrations_per_cm": [3724], "bonded_neighbours_Å": {"Co64": "Si75 2.25, Si81 2.26, Si73 2.26, Si48 2.30, Si61 2.31, Si63 2.31, Si55 2.31", "Si73": "Co64 2.26, Co65 2.26, Co68 2.27, Si61 2.61, Si56 2.61, Si55 2.61", "F82": "H83 0.94", "H83": "F82 0.94"}, "loewdin_charges_e": {"Co64": 0.36, "Si73": -0.08, "F82": -0.46, "H83": 0.44, "mean of all atoms": 0.11}, "work_function_eV": 5.91, "dipole_e_Å": -0.41}, {"state": "the saddle", "is": "a saddle", "energy_eV": 0.01, "lengths_Å": {"F82–H83": 1.09, "Co64–F82": 2.87, "Si73–H83": 2.71}, "imaginary_wavenumber_per_cm": 594, "stiff_vibrations_per_cm": [1523], "bonded_neighbours_Å": {"Co64": "Si75 2.25, Si73 2.25, Si48 2.29, Si55 2.29, Si81 2.29, Si61 2.30, Si63 2.30", "Si73": "Co64 2.25, Co68 2.26, Co65 2.27, Si61 2.59, Si56 2.62, Si55 2.62", "F82": "H83 1.09, Si81 1.94", "H83": "F82 1.09"}, "loewdin_charges_e": {"Co64": 0.33, "Si73": -0.1, "F82": -0.37, "H83": 0.32, "mean of all atoms": 0.11}, "work_function_eV": 5.28, "dipole_e_Å": -0.04, "other_bonds_since_the_reactants": "Si81–F82 formed"}, {"state": "the path's end", "is": "a minimum", "energy_eV": -1.9, "lengths_Å": {"F82–H83": 2.85, "Co64–F82": 3.23, "Si73–H83": 2.73}, "stiff_vibrations_per_cm": [1603], "bonded_neighbours_Å": {"Co64": "H83 1.59, Si75 2.27, Si73 2.27, Si81 2.29, Si61 2.30, Si55 2.32, Si63 2.32, Si48 2.34", "Si73": "Co65 2.24, Co68 2.24, Co64 2.27, Si61 2.57, Si56 2.58, Si55 2.65", "F82": "Si81 1.61", "H83": "Co64 1.59, Si75 1.74"}, "loewdin_charges_e": {"Co64": 0.38, "Si73": -0.06, "F82": -0.46, "H83": -0.07, "mean of all atoms": 0.11}, "work_function_eV": 5.42, "dipole_e_Å": -0.13, "other_bonds_since_the_reactants": "Co64–H83, Si75–H83 and Si81–F82 formed"}]}, "structures": {"about": "Positions in Å of the reacting groups and the atoms that hold them, with the vacuum along +z. The minima and saddles are r²SCAN+rVV10's. The slab is periodic in its plane, so two bonded atoms may be printed a cell apart.", "the path's start": "Si48 0.01 6.50 10.64; Si55 1.88 7.58 12.14; Si56 0.01 10.83 12.14; Si61 -1.86 7.58 12.14; Si63 0.01 4.33 12.14; Co64 0.01 6.49 12.95; Co65 -1.87 9.74 12.93; Co68 1.88 9.74 12.93; Si73 0.01 8.66 13.60; Si75 1.88 5.42 13.60; Si81 -1.87 5.41 13.59; F82 -0.18 6.38 16.44; H83 -0.07 6.44 15.51", "the saddle": "Si48 0.01 6.50 10.59; Si55 1.91 7.59 12.13; Si56 0.01 10.82 12.14; Si61 -1.85 7.59 12.14; Si63 0.02 4.33 12.14; Co64 0.03 6.51 12.88; Co65 -1.86 9.74 12.95; Co68 1.89 9.75 12.95; Si73 0.02 8.65 13.59; Si75 1.87 5.43 13.59; Si81 -1.88 5.41 13.52; F82 -1.29 5.78 15.32; H83 -0.47 6.26 14.80", "the path's end": "Si48 0.00 6.50 10.66; Si55 1.90 7.58 12.12; Si56 0.01 10.83 12.13; Si61 -1.83 7.58 12.18; Si63 0.04 4.35 12.16; Co64 0.03 6.51 12.99; Co65 -1.86 9.76 12.96; Co68 1.89 9.73 12.95; Si73 0.00 8.70 13.59; Si75 1.91 5.41 13.62; Si81 -1.89 5.42 13.58; F82 -2.04 5.33 15.18; H83 0.58 6.17 14.44"}, "run_times": ["search for the step's paths with the learned potential PET-MAD and D3(BJ) (83 atoms): 2,307 s on 16 vCPUs (AMD EPYC).", "starts for a second search with the learned potential PET-MAD and D3(BJ) (83 atoms): 320 s on 8 vCPUs (AMD EPYC).", "searches for saddles and their ends with a learned potential, and not DFT (83 atoms): 66 s on one shared H100.", "single points on a second search's paths with the learned potential PET-MAD and D3(BJ) (83 atoms): 63 s on 4 vCPUs (AMD EPYC).", "r²SCAN+rVV10 relaxation, with the learned potential PET-MAD choosing the steps, 7 runs (81 to 83 atoms): 105 to 546 s each on 16 vCPUs (AMD EPYC, AMD EPYC 9755, Intel Xeon 6975P-C, Intel Xeon Platinum 8488C).", "r²SCAN+rVV10 single point, with a search for lower electronic states, 10 runs (81 to 83 atoms): 481 to 1,142 s each on 16 vCPUs (AMD EPYC, AMD EPYC 9755, Intel Xeon, Intel Xeon 6975P-C, Intel Xeon Platinum 8488C).", "r²SCAN+rVV10 relaxation of a molecule in the DFT code, with the learned potential PET-MAD choosing the steps (2 atoms): 11 s on 8 vCPUs (AMD EPYC).", "r²SCAN+rVV10 single point of a molecule in the DFT code, with a search for lower electronic states (2 atoms): 17 s on 8 vCPUs (AMD EPYC).", "r²SCAN+rVV10 search for saddles and their ends in the DFT code, with the learned potential PET-MAD choosing the steps (83 atoms): 2,353 s on 16 vCPUs (Intel Xeon).", "rev-vdW-DF2 single point of a molecule in the DFT code, with a search for lower electronic states (2 atoms): 9 s on 8 vCPUs (AMD EPYC).", "RPBE single point of a molecule in the DFT code, with a search for lower electronic states (2 atoms): 6 s on 8 vCPUs (AMD EPYC).", "rev-vdW-DF2 single point, with a search for lower electronic states (81 atoms): 176 s on 16 vCPUs (AMD EPYC).", "RPBE single point, with a search for lower electronic states (81 atoms): 393 s on 16 vCPUs (Intel Xeon).", "rev-vdW-DF2 single points on 3 structures in the DFT code, with a search for lower electronic states (83 atoms): 905 s on 16 vCPUs (Intel Xeon).", "RPBE single points on 3 structures in the DFT code, with a search for lower electronic states (83 atoms): 1,253 s on 16 vCPUs (Intel Xeon).", "r²SCAN+rVV10 force constants by finite differences in the DFT code, 4 runs (81 to 83 atoms): 2,040 to 3,544 s each on 16 vCPUs (AMD EPYC 9755).", "r²SCAN+rVV10 force constants by finite differences in the DFT code (2 atoms): 25 s on 8 vCPUs (AMD EPYC)."]}